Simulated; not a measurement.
{"stack_from_the_bottom_up": "Cu(111) | NiSi(010)", "subject": "The electrical resistance and the adhesion of a clean, sharp join of two conductors, as at the floor of a via in a chip's wiring.", "series": ["Sharp joins with Cu(111) (what changes is the other conductor, and with it the match of the lattices)", "Sharp joins with NiSi(010) (what changes is the other conductor, and with it the match of the lattices)"], "method": {"structure": "Plane-wave PAW r²SCAN in our DFT code, at 0 K, with a smooth cutoff centred on 480 eV and no spin–orbit coupling. The slab has 164 atoms and 87 Å², with vacuum beyond it and a dipole correction. Its crystals share one plane lattice, at which each bulk was relaxed along the normal. Each lead's outer planes keep that bulk's spacing, and the upper ones move as one block. The rest was relaxed with 10 k-points in the plane and 0.2 eV of Gaussian smearing, without spin.", "search": "The learned potentials PET-MAD-XS and PET-MAD proposed forms, in 405 relaxations and short anneals. Those varied each crystal's translation and twin, and the number of each lead's atoms at its face (by whole formula units), which come from or go to its bulk. 2 of 2 independent searches ended within 0.01 J/m² of PET-MAD's lowest. r²SCAN relaxed 6 forms, and the lowest that kept both leads' crystals whole is given. The faces, their terminations and orientation, and the repeat were chosen, and not searched. The interfaces were kept sharp, so mixing and reaction weren't tried.", "resistance": "Landauer transmission at zero bias between two semi-infinite perfect crystals, from plane-wave PAW DFT in our DFT code, in r²SCAN, PBEsol and LAK (the meta-GGA of Lebeda, Aschebrock and Kümmel), all on one structure. The junction's potential comes from a slab of 316 atoms, with about 15 Å or more of each crystal, k-points that span 38 Å or more, a Gaussian smearing of 0.1 eV and no search for lower electronic states. Each crystal's potential comes from a bulk run of its own. The plane waves fade out smoothly around 480 eV in r²SCAN, 360 eV in PBEsol and 570 eV in LAK. The conductance per area, G, is averaged over the electrons' energies at 300 K, with the atoms at rest, and is summed over 56 inequivalent k-points in r²SCAN, on a fixed mesh of 18×6. With G₁ and G₂ the perfect crystals' ballistic conductances, the specific resistance is 1/G − (1/G₁ + 1/G₂)/2, a formula that takes the arriving electrons' directions to be randomised. 1 fΩ m² is 10⁻¹⁵ Ω m².", "adhesion": "The work of adhesion parts two materials. A bare lead is left with a perfect, pure face, for which any atoms come from or go to its bulk. Each half keeps the stack's plane lattice, and was shaken and relaxed by r²SCAN, with no search for reconstructions. The energies are single points with 20 k-points and 0.15 eV of smearing, extrapolated to none, each with a search for lower electronic states, which tries other magnetic orders in r²SCAN only. PBEsol and RPBE use r²SCAN's structures, scaled evenly to their own mean volume of the two leads."}, "checks_and_errors": {"resistance": "This method missed its lab check. On sharp joins of 27 pairs of elemental metals, the main method differed from the resistances measured in cold, mostly sputtered multilayers by a factor of 1.8 on average, with 16 too high, and several off by over threefold. A magnet counted by a quarter of the sum of its two spins' resistances. Without the 4 pairs that mix most in those samples the mean factor was 1.6. Where two pairs' measurements differ by over 75%, it ordered them rightly 83% of the time. Through a layer of h-BN it was many orders of magnitude under the one measurement, whose transferred sheet may not have been in clean contact. We found no usable measurement for a conducting liner, a residue or a compound's join. As a second code, SIESTA with TBtrans repeated 88 of our smaller junctions in PBEsol, on the same structures and by the same formula. Of those, 53 had a liner or residue, and 81 were drawn at random. It gave no result on 2 more. It hadn't finished 2 more. Our DFT code's whole resistance differed from SIESTA's by a median 1.9%, and by at most 17%.", "adhesion": "Works of adhesion missed our lab check, on 12 similar pairs, nearly all with Cu. Clean cells at 0 K differed from the measurements, most of which were made hot, by 99% of their size on average (10 too high).", "our_tests_of_these_stacks": "In 12 stacks, longer leads with refined k-points moved the resistance by under 4%, but by 9% through graphene. In eight, denser k-points moved the work by under 1%. Relaxing 4 Å more of each lead moved the work by up to 3%, and the resistance by up to 4% in six joins and by 5, 9 and 21% through three crystalline films. In 12 joins drawn at random, a search of twice the effort from another seed found a form over 0.01 J/m² lower once, by 0.02 J/m². Another orientation can change both values far more. ", "limits": "A real join is often rough, mixed or contaminated. A small repeat has no widely spaced misfit dislocations, and fixes the crystals' orientation and strain."}, "layers_in_r²SCAN": {"lower Cu": {"crystal": "fcc", "surface_cells": 16, "principal_strains_in_the_plane_percent": [0.5, -2.3], "strain_along_the_normal_percent": 0.6}, "upper NiSi": {"crystal": "MnP type", "axes_of_its_indices_A": [5.1, 3.3, 5.6], "surface_cells": 3, "principal_strains_in_the_plane_percent": [2.4, -0.5], "strain_along_the_normal_percent": -1.1, "least_angle_between_its_closest_rows_and_those_of_the_crystal_below_deg": 9}, "atoms_added_to_the_lower_and_the_upper_lead's_perfect_face": [0, 0]}, "resistance": {"by_method": {"r²SCAN": {"specific_resistance_fOhm_m2": 0.787, "conductance_per_fOhm_m2": 0.4797, "perfect_crystal's_ballistic_conductance_per_fOhm_m2": {"lower Cu": 1.12, "upper NiSi": 0.589}, "percent_of_channels_reflected": {"lower Cu": 57.0, "upper NiSi": 18.5}, "percent_that_must_reflect_for_want_of_a_channel_at_the_same_wavevector_of_this_cell": {"lower Cu": 47.0, "upper NiSi": 0.0}, "change_in_the_resistance_on_every_other_k_point_percent": 2.3}, "PBEsol": {"specific_resistance_fOhm_m2": 0.759, "conductance_per_fOhm_m2": 0.4884, "perfect_crystal's_ballistic_conductance_per_fOhm_m2": {"lower Cu": 1.11, "upper NiSi": 0.595}, "percent_of_channels_reflected": {"lower Cu": 56.2, "upper NiSi": 17.9}, "percent_that_must_reflect_for_want_of_a_channel_at_the_same_wavevector_of_this_cell": {"lower Cu": 47.0, "upper NiSi": 1.0}, "change_in_the_resistance_on_every_other_k_point_percent": 3.3}, "LAK": {"specific_resistance_fOhm_m2": 0.808, "conductance_per_fOhm_m2": 0.474, "perfect_crystal's_ballistic_conductance_per_fOhm_m2": {"lower Cu": 1.12, "upper NiSi": 0.586}, "percent_of_channels_reflected": {"lower Cu": 57.5, "upper NiSi": 19.1}, "percent_that_must_reflect_for_want_of_a_channel_at_the_same_wavevector_of_this_cell": {"lower Cu": 48.0, "upper NiSi": 0.0}, "change_in_the_resistance_on_every_other_k_point_percent": 1.6}}, "range_across_methods_as_percent_of_their_mean": 6.2, "what_it_adds_to_a_via_of_10_by_10_nm_in_r²SCAN_ohm": 7.87, "specific_resistance_if_the_join_scattered_every_electron_at_random_from_r²SCAN's_leads_fOhm_m2": 1.3}, "adhesion": {"lower Cu | upper NiSi": {"work_of_adhesion_J_m2": {"r²SCAN": 2.72, "PBEsol": 2.91, "RPBE": 2.0}, "work_functions_of_the_parted_faces_in_r²SCAN_eV": {"lower half": 4.9, "upper half": 4.8}}}, "other_low_forms": [{"r²SCAN_energy_over_the_given_form_J_m2": 0.031, "atoms_added_to_the_lower_and_the_upper_lead's_perfect_face": [0, 2], "r²SCAN_specific_resistance_fOhm_m2": 0.895}], "bonds_and_charges_in_r²SCAN": {"lower Cu | upper NiSi": {"spacing_of_the_two_first_layers_A": 2.05, "their_ranges_of_heights_A": [0.34, 0.2], "pairs_of_the_two_materials": {"Cu-Si": {"shortest_A": 2.25, "within_2.92_A": {"per_nm2": 19.5, "mean_A": 2.45}}, "Cu-Ni": {"shortest_A": 2.39, "within_3.14_A": {"per_nm2": 23.0, "mean_A": 2.67}}}, "atoms_at_the_interface": {"lower Cu": {"Cu": {"atoms": 16, "mean_bader_charge_e": -0.03}}, "upper NiSi": {"Ni": {"atoms": 6, "mean_bader_charge_e": -0.43}, "Si": {"atoms": 6, "mean_bader_charge_e": 0.41}}}}, "the leads' deeper relaxed planes": {"lower Cu": {"Cu": {"atoms": 32, "mean_bader_charge_e": 0.0}}, "upper NiSi": {"Ni": {"atoms": 18, "mean_bader_charge_e": -0.5}, "Si": {"atoms": 18, "mean_bader_charge_e": 0.53}}}, "net_bader_charge_e_per_nm2": {"lower Cu": -0.5, "upper NiSi": 0.5}}, "structure": {"about": "The relaxed slab. Its first 32 atoms and its next 36 are perfect crystal, which the lower and the upper lead continue.", "cell_A": [[5.0838, 0.0, 0.0], [0.0, 17.1137, 0.0], [0.0, 0.0, 34.0]], "atoms_A": [["Cu", 0.0, 2.707, 8.577], ["Cu", 3.813, 4.846, 8.577], ["Cu", 2.542, 6.985, 8.577], ["Cu", 1.271, 9.124, 8.577], ["Cu", 0.0, 11.264, 8.577], ["Cu", 3.813, 13.403, 8.577], ["Cu", 2.542, 15.542, 8.577], ["Cu", 1.271, 0.567, 8.577], ["Cu", 2.542, 2.707, 8.577], ["Cu", 1.271, 4.846, 8.577], ["Cu", 0.0, 6.985, 8.577], ["Cu", 3.813, 9.124, 8.577], ["Cu", 2.542, 11.264, 8.577], ["Cu", 1.271, 13.403, 8.577], ["Cu", 0.0, 15.542, 8.577], ["Cu", 3.813, 0.567, 8.577], ["Cu", 3.813, 3.383, 6.5], ["Cu", 2.542, 5.523, 6.5], ["Cu", 1.271, 7.662, 6.5], ["Cu", 0.0, 9.801, 6.5], ["Cu", 3.813, 11.94, 6.5], ["Cu", 2.542, 14.079, 6.5], ["Cu", 1.271, 16.219, 6.5], ["Cu", 0.0, 1.244, 6.5], ["Cu", 1.271, 3.383, 6.5], ["Cu", 0.0, 5.523, 6.5], ["Cu", 3.813, 7.662, 6.5], ["Cu", 2.542, 9.801, 6.5], ["Cu", 1.271, 11.94, 6.5], ["Cu", 0.0, 14.079, 6.5], ["Cu", 3.813, 16.219, 6.5], ["Cu", 2.542, 1.244, 6.5], ["Ni", 3.284, 0.111, 23.415], ["Ni", 3.284, 11.52, 23.415], ["Ni", 3.284, 5.816, 23.415], ["Ni", 0.743, 16.553, 23.415], ["Ni", 0.743, 10.849, 23.415], ["Ni", 0.743, 5.144, 23.415], ["Si", 4.165, 3.6, 23.415], ["Si", 4.165, 15.009, 23.415], ["Si", 4.165, 9.305, 23.415], ["Si", 1.623, 1.655, 23.415], ["Si", 1.623, 13.064, 23.415], ["Si", 1.623, 7.359, 23.415], ["Ni", 0.672, 2.963, 25.069], ["Ni", 0.672, 14.372, 25.069], ["Ni", 0.672, 8.668, 25.069], ["Ni", 3.214, 2.292, 25.069], ["Ni", 3.214, 13.701, 25.069], ["Ni", 3.214, 7.996, 25.069], ["Si", 4.875, 0.748, 25.069], ["Si", 4.875, 12.157, 25.069], ["Si", 4.875, 6.452, 25.069], ["Si", 2.333, 15.916, 25.069], ["Si", 2.333, 10.212, 25.069], ["Si", 2.333, 4.507, 25.069], ["Ni", 3.284, 0.111, 26.723], ["Ni", 3.284, 11.52, 26.723], ["Ni", 3.284, 5.816, 26.723], ["Ni", 0.743, 16.553, 26.723], ["Ni", 0.743, 10.849, 26.723], ["Ni", 0.743, 5.144, 26.723], ["Si", 4.165, 3.6, 26.723], ["Si", 4.165, 15.009, 26.723], ["Si", 4.165, 9.305, 26.723], ["Si", 1.623, 1.655, 26.723], ["Si", 1.623, 13.064, 26.723], ["Si", 1.623, 7.359, 26.723], ["Cu", 3.991, 0.672, 14.707], ["Cu", 2.756, 2.744, 14.911], ["Cu", 1.502, 4.932, 14.704], ["Cu", 0.009, 7.011, 14.975], ["Cu", 3.677, 9.237, 14.699], ["Cu", 2.311, 11.33, 14.781], ["Cu", 1.093, 13.521, 14.699], ["Cu", 5.045, 15.613, 14.716], ["Cu", 1.397, 0.627, 14.742], ["Cu", 0.246, 2.808, 14.935], ["Cu", 3.985, 4.894, 14.772], ["Cu", 2.606, 7.078, 14.765], ["Cu", 1.126, 9.156, 15.003], ["Cu", 4.918, 11.363, 14.825], ["Cu", 3.615, 13.453, 15.035], ["Cu", 2.523, 15.648, 14.946], ["Cu", 2.598, 1.354, 12.703], ["Cu", 1.36, 3.478, 12.734], ["Cu", 0.085, 5.63, 12.729], ["Cu", 3.864, 7.761, 12.72], ["Cu", 2.484, 9.909, 12.71], ["Cu", 1.195, 12.051, 12.685], ["Cu", 4.997, 14.174, 12.685], ["Cu", 3.788, 16.327, 12.692], ["Cu", 0.069, 1.36, 12.692], ["Cu", 3.898, 3.467, 12.747], ["Cu", 2.644, 5.631, 12.676], ["Cu", 1.293, 7.772, 12.775], ["Cu", 5.074, 9.914, 12.737], ["Cu", 3.741, 12.048, 12.781], ["Cu", 2.502, 14.193, 12.763], ["Cu", 1.269, 16.305, 12.721], ["Cu", 1.296, 2.032, 10.637], ["Cu", 0.038, 4.166, 10.66], ["Cu", 3.861, 6.307, 10.631], ["Cu", 2.563, 8.441, 10.656], ["Cu", 1.267, 10.583, 10.633], ["Cu", 5.053, 12.72, 10.637], ["Cu", 3.784, 14.864, 10.636], ["Cu", 2.533, 17.003, 10.635], ["Cu", 3.837, 2.03, 10.641], ["Cu", 2.582, 4.163, 10.645], ["Cu", 1.31, 6.311, 10.653], ["Cu", 0.029, 8.447, 10.659], ["Cu", 3.811, 10.585, 10.661], ["Cu", 2.53, 12.723, 10.664], ["Cu", 1.254, 14.855, 10.65], ["Cu", -0.001, 16.998, 10.64], ["Ni", 3.233, 0.108, 16.928], ["Ni", 3.441, 11.431, 16.939], ["Ni", 3.253, 5.86, 16.937], ["Ni", 0.74, 16.588, 16.898], ["Ni", 0.89, 10.822, 16.993], ["Ni", 0.671, 5.197, 16.929], ["Si", 4.063, 3.661, 16.804], ["Si", 4.146, 15.056, 16.803], ["Si", 4.32, 9.279, 16.857], ["Si", 1.564, 1.691, 16.796], ["Si", 1.755, 12.946, 16.794], ["Si", 1.572, 7.372, 16.839], ["Ni", 0.601, 2.982, 18.449], ["Ni", 0.679, 14.345, 18.428], ["Ni", 0.706, 8.663, 18.535], ["Ni", 3.152, 2.311, 18.447], ["Ni", 3.244, 13.694, 18.451], ["Ni", 3.216, 8.006, 18.501], ["Si", 4.837, 0.781, 18.423], ["Si", 4.933, 12.168, 18.46], ["Si", 4.853, 6.483, 18.486], ["Si", 2.31, 15.88, 18.433], ["Si", 2.414, 10.181, 18.497], ["Si", 2.274, 4.516, 18.439], ["Ni", 3.267, 0.111, 20.092], ["Ni", 3.319, 11.531, 20.146], ["Ni", 3.274, 5.802, 20.127], ["Ni", 0.735, 16.564, 20.095], ["Ni", 0.778, 10.856, 20.136], ["Ni", 0.724, 5.134, 20.133], ["Si", 4.128, 3.595, 20.106], ["Si", 4.171, 15.011, 20.091], ["Si", 4.183, 9.317, 20.138], ["Si", 1.592, 1.664, 20.092], ["Si", 1.645, 13.074, 20.101], ["Si", 1.622, 7.335, 20.142], ["Ni", 0.651, 2.956, 21.767], ["Ni", 0.672, 14.378, 21.761], ["Ni", 0.674, 8.667, 21.779], ["Ni", 3.196, 2.287, 21.765], ["Ni", 3.218, 13.711, 21.765], ["Ni", 3.214, 7.995, 21.776], ["Si", 4.862, 0.741, 21.752], ["Si", 4.892, 12.171, 21.767], ["Si", 4.87, 6.45, 21.771], ["Si", 2.331, 15.926, 21.749], ["Si", 2.343, 10.212, 21.771], ["Si", 2.322, 4.495, 21.769]]}, "run_times": ["r²SCAN relaxation of a bulk crystal, in our DFT code (1 atoms): 4 s on 8 vCPUs (AMD EPYC).", "r²SCAN relaxation of a bulk crystal, in our DFT code (8 atoms): 23 s on 16 vCPUs (AMD EPYC).", "r²SCAN relaxation of the bulk crystals on their common plane lattice, in our DFT code (8 atoms): 78 s on 16 vCPUs (AMD EPYC).", "search for the stack's forms with the learned potentials PET-MAD-XS and PET-MAD, 2 runs (164 atoms): 1,129 to 1,290 s each on 16 vCPUs (AMD EPYC).", "r²SCAN relaxation of the stack, in our DFT code, 2 runs (164 to 166 atoms): 21 to 22 s each on one H100.", "r²SCAN relaxation of the stack, in our DFT code, 4 runs (163 to 168 atoms): 20 to 22 s each on one H200.", "r²SCAN single point of a strained bulk crystal, in our DFT code, 2 runs (1 to 8 atoms): 34 to 67 s each on 16 vCPUs (AMD EPYC).", "r²SCAN single point, in our DFT code, 4 runs (80 to 166 atoms): 30 to 82 s each on one H200.", "r²SCAN relaxation of one of the parted halves, in our DFT code, 2 runs (80 to 84 atoms): 9 to 14 s each on one H200.", "PBEsol relaxation of a bulk crystal, in our DFT code (1 atoms): 4 s on 8 vCPUs (AMD EPYC).", "PBEsol relaxation of a bulk crystal, in our DFT code (8 atoms): 32 s on 16 vCPUs (AMD EPYC).", "PBEsol single point, in our DFT code, 3 runs (80 to 164 atoms): 19 to 37 s each on one H200.", "RPBE relaxation of a bulk crystal, in our DFT code (1 atoms): 7 s on 8 vCPUs (AMD EPYC).", "RPBE relaxation of a bulk crystal, in our DFT code (8 atoms): 24 s on 16 vCPUs (AMD EPYC).", "RPBE single point, in our DFT code, 3 runs (80 to 164 atoms): 17 to 36 s each on one H200.", "r²SCAN transmission in our DFT code (316 atoms): 150 s on one H200.", "PBEsol transmission in our DFT code (316 atoms): 157 s on one H200.", "LAK transmission in our DFT code (316 atoms): 336 s on one H200.", "r²SCAN transmission in our DFT code (318 atoms): 152 s on one H100."]}